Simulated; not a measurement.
{"formula": "Ca2CuNSe", "space_group": "P4/mmm", "property": "elastic stiffness", "method": {"name": "r²SCAN, from the stresses under strains of about 1% with the atoms relaxed, at 0 K", "program": "dft", "known_error": "In our tests of r²SCAN on semiconductors and insulators without moments, the bulk modulus was typically 6% from the measured one (167 crystals), and the shear modulus 4%, mostly too high (57). The strained cells have tetrahedra with Blöchl's correction."}, "notes": ["The constants are the independent ones, in Voigt's notation, with x along a and y in the plane of a and b.", "The first three moduli are a polycrystal's, as Hill's means of Reuss's and Voigt's bounds, and they give the sound speeds and the Debye temperature. The hydrostatic bulk modulus is a single crystal's, in the limit of zero pressure. The minimum conductivity is Cahill's estimate of what vibrations alone would carry in the same solid fully disordered, at high temperature, and isn't the crystal's.", "An elastically stable crystal can still have unstable vibrations.", "The remaining notes are on the crystal's structure and ground state.", "r²SCAN puts Cu's and Ag's filled d levels too high, so such a compound's gap is typically 0.6 to 1.1 eV too narrow, and can close."], "values": {"bulk_modulus_GPa": 80.8, "shear_modulus_GPa": 48.1, "young_modulus_GPa": 121, "poisson_ratio": 0.25, "elastically_stable": true, "elastic_constants_GPa": {"C11": 138, "C12": 44.7, "C13": 36.6, "C33": 230, "C44": 33.3, "C66": 59.9}, "density_g_per_cm3": 4.3, "hydrostatic_bulk_modulus_GPa": 79.3, "bulk_modulus_bounds_GPa": [79.3, 82.4], "shear_modulus_bounds_GPa": [45.1, 51.2], "universal_anisotropy_index": 0.71, "bulk_over_shear_modulus": 1.68, "young_moduli_along_x_y_z_GPa": [121, 121, 215], "linear_compressibilities_along_x_y_z_per_TPa": [4.91, 4.91, 2.79], "longitudinal_sound_speed_km_per_s": 5.81, "transverse_sound_speed_km_per_s": 3.34, "mean_sound_speed_km_per_s": 3.71, "debye_temperature_K": 420, "minimum_lattice_thermal_conductivity_W_per_m_K": 1.0}, "structure": {"cell": {"a": 4.934, "c": 3.751}, "sites": [["Ca", "2e", 0, 0.5, 0.5], ["Cu", "1a", 0, 0, 0], ["N", "1b", 0, 0, 0.5], ["Se", "1c", 0.5, 0.5, 0]], "relaxed_in": "r²SCAN", "starting_structure": "a calculated one from the Alexandria database"}, "ground_state": {"method": "r²SCAN", "program": "dft", "energy_above_hull_meV_per_atom": 83, "magnetic_order": "none"}, "run_times": {"this_property": ["r²SCAN relaxation in a fixed cell for the elastic constants, 4 runs (5 atoms, 3,528 k-points, 1 step): 11 to 24 s each on 16 vCPUs (AMD EPYC), summing to 71 s."]}}